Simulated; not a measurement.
{"material": "amorphous SiO₂/largely crystalline HfO₂ with an oxide layer of 75% Ac and 25% Ce", "family": "dipole layers between amorphous silica and largely crystalline hafnia", "design": {"dopant": "Ac", "codopant": "Ce", "share": 25}, "added_cations_1e14_per_cm2": {"Ac": 5.44, "Ce": 1.81}, "method": "Learned potentials made this structure. NEP89 quenched the two films, and PET-MAD relaxed them, and then, with every mass set to 25 u, melted the middle of the stack at 5000 K, held it at 3200 K for 4.5 ps, cooled it to 1400 K in 9 ps and then to 100 K, and relaxed it. r²SCAN at 500 eV (PAW, Γ point, dipole correction) then relaxed it for up to 12 steps, towards 0.12 eV/Å. Atoms tagged 0 stayed where the potentials put them, and those tagged 2 moved as one body. The undoped stacks' and crystalline oxides' values were calculated beforehand in the DFT code, with the same PAW files. A threshold shift is the vacuum step of a blank, which is the same stack with a layer of HfO₂, less this stack's.", "check_against_measurements": "This method missed its check: for six elements, differences between mean shifts were 0.32 V off, where 0.25 was allowed and predicting no change gives 0.44. That supports a large change's direction, and not its size. The other quantities are unchecked. No measured shift was compared for Ac. No measured shift was compared for Ce.", "limits": "There is no silicon channel, gate metal or fixed charge, and the layer was put at the interface by hand. The potentials have no explicit long-range electrostatics. PET-MAD's energies favour large dipoles more than r²SCAN's do, so it probably exaggerates differences between layers. The slab's free faces can set its gap. The melt's height is fixed by an assumed volume for each oxide, which the added thickness mostly repeats.", "note": "This is one small glass. Its step scatters from glass to glass by 0.6 to 1.2 V, depending on the layer, so only the mean of many is a prediction. A state's shares are as the DFT code divides it among the atoms, and another division would give other shares.", "zero_of_the_shifts": "The blank only adds HfO₂ to HfO₂, which should shift nothing, yet its vacuum step lies 0.26 ± 0.05 V from that of the stack with no layer, for an unknown cause. So the zero of these shifts is unsure by about that much, and those from the blank were mostly more negative than the measured ones.", "threshold_shift_of_all_cells_V": {"mean": -0.518, "standard_error": 0.067, "cells": 126, "mean_from_the_stack_with_no_layer": -0.249}, "r2SCAN": {"vacuum_step_hafnia_less_silica_eV": -2.012, "slab_gap_eV": 0.882, "highest_filled_state_shares": {"O": 0.94, "Si": 0.03, "Hf": 0.01, "Ac": 0.03, "Ce": 0.0}, "lowest_empty_state_shares": {"O": 0.04, "Si": 0.0, "Hf": 0.0, "Ac": 0.0, "Ce": 0.96}, "threshold_shift_V": 0.068, "largest_force_left_eV_per_angstrom": 0.334, "dopants": {"Ac": {"effective_coordination_number": 5.58, "oxygen_bond_angstrom": 2.51, "share_of_its_oxygens_on_Si": 0.61, "share_of_its_oxygens_on_Hf": 0.54}, "Ce": {"effective_coordination_number": 6.27, "oxygen_bond_angstrom": 2.31, "share_of_its_oxygens_on_Si": 0.23, "share_of_its_oxygens_on_Hf": 0.85}}, "Si_O_Si_bridges": 39, "oxygens_on_one_Si": 18, "O_O_bonds": 0}, "structure_from_the_learned_potentials": {"cell_angstrom": [10.5, 10.5, 30.0], "elements": "O O O O O Si Si O Si Si Si Si O O O O O O Si O O O Si O Si Si O Si Si O O O O O O Si O O O O Si O O O O Si Si Si O O O Si Si Si O O O O O O O Si O O O Si O O Si Si O O Hf Hf O Hf Hf O Hf O O O O O Hf O O O O Hf O O Hf Hf Hf Hf Hf O Hf O O Hf Hf O O O O O O O O Hf O O Hf O Hf O O O O O Hf O O Hf O O O O O Hf O O O O Hf O Hf O O O Hf O O Ac O Ac Ac O Ce O O Ac O O O O Ac Ce O O O Ac O", "tags": "111000101010110100111100010011000101110011101011010100111101110001110000212121122211121111122121111122212111222222222221211111122122211121121222111111111111111111111", "positions_angstrom": [[7.213, 0.754, 9.742], [1.204, 7.937, 9.784], [6.694, 5.499, 14.766], [3.056, 2.138, 5.424], [9.836, 2.84, 7.717], [6.588, 8.017, 8.674], [5.422, 5.208, 15.69], [6.633, 6.939, 7.47], [2.788, 8.236, 9.498], [5.746, 5.693, 6.982], [8.421, 3.775, 11.852], [9.728, 3.36, 6.162], [8.957, 9.759, 10.795], [0.723, 1.071, 15.82], [7.892, 8.933, 8.519], [1.713, 2.481, 12.014], [4.562, 0.267, 6.591], [6.863, 2.815, 7.657], [7.908, 6.61, 11.011], [1.413, 5.128, 13.861], [9.765, 3.313, 11.081], [6.645, 7.325, 10.148], [1.737, 2.535, 6.258], [1.404, 1.349, 7.334], [3.181, 6.99, 6.837], [0.381, 6.549, 9.988], [0.522, 5.616, 8.666], [4.098, 9.515, 7.458], [9.22, 10.13, 12.381], [1.957, 9.582, 14.466], [2.936, 9.624, 8.61], [5.341, 8.984, 8.347], [10.031, 4.957, 6.288], [10.227, 8.974, 13.035], [1.696, 6.51, 6.436], [0.322, 2.104, 11.338], [3.684, 8.319, 10.807], [2.056, 7.5, 12.969], [3.284, 7.019, 8.472], [5.412, 4.876, 8.343], [1.031, 8.4, 13.834], [0.574, 1.535, 9.832], [7.714, 5.005, 11.036], [1.871, 3.975, 7.026], [1.262, 3.575, 16.401], [6.883, 3.196, 6.062], [2.01, 5.896, 12.538], [0.516, 2.261, 16.953], [3.531, 8.483, 6.335], [1.111, 1.701, 18.387], [0.426, 2.668, 5.302], [2.133, 0.353, 15.459], [5.512, 3.273, 8.457], [0.095, 1.511, 8.289], [7.342, 2.53, 11.808], [9.316, 6.898, 10.267], [0.965, 5.789, 11.293], [3.188, 1.407, 14.845], [6.562, 4.777, 5.933], [8.756, 4.148, 13.356], [10.054, 1.021, 12.328], [8.435, 10.239, 9.31], [9.449, 0.382, 8.192], [4.343, 6.039, 6.257], [8.344, 2.953, 5.454], [6.382, 1.654, 10.826], [5.502, 2.771, 9.993], [3.427, 5.25, 12.212], [0.892, 5.282, 7.128], [4.426, 1.811, 6.215], [4.299, 2.592, 7.638], [5.72, 2.302, 5.367], [7.428, 1.761, 24.268], [0.474, 2.848, 20.52], [2.175, 0.618, 24.687], [0.388, 8.146, 20.547], [3.928, 1.768, 24.268], [5.583, 9.473, 21.002], [6.645, 10.289, 15.314], [2.172, 5.871, 24.695], [0.425, 3.021, 22.689], [9.175, 8.311, 24.637], [5.712, 6.86, 20.746], [9.363, 1.704, 20.288], [3.752, 2.936, 20.535], [5.68, 0.617, 24.691], [3.666, 4.083, 18.85], [0.305, 6.776, 18.981], [3.826, 9.239, 19.002], [7.64, 2.805, 20.544], [5.988, 4.239, 16.938], [0.423, 5.546, 22.881], [3.923, 7.021, 24.265], [2.262, 0.148, 19.284], [9.176, 9.679, 23.159], [0.894, 5.497, 15.734], [7.492, 7.992, 20.579], [5.661, 3.774, 20.857], [9.264, 5.498, 19.448], [9.26, 4.162, 21.076], [9.173, 5.869, 24.698], [0.424, 1.764, 24.268], [5.677, 9.682, 23.162], [6.877, 1.414, 19.329], [5.675, 5.873, 24.695], [2.217, 9.439, 21.015], [2.678, 10.305, 16.919], [2.199, 4.217, 20.993], [7.428, 0.296, 22.87], [5.675, 3.06, 24.642], [9.176, 3.056, 24.651], [2.174, 9.685, 23.159], [2.172, 8.312, 24.631], [0.424, 8.272, 22.678], [7.426, 7.018, 24.267], [0.424, 0.299, 22.873], [9.175, 4.428, 23.176], [7.435, 3.019, 22.689], [5.671, 8.314, 24.637], [9.417, 2.281, 17.11], [3.926, 8.273, 22.679], [7.232, 9.177, 18.975], [2.092, 5.618, 19.111], [9.189, 6.839, 20.932], [2.098, 1.62, 20.738], [5.646, 10.382, 19.117], [5.086, 6.59, 16.493], [7.43, 8.268, 22.681], [3.924, 5.546, 22.882], [4.106, 1.366, 19.206], [3.929, 0.299, 22.875], [5.675, 4.434, 23.173], [2.177, 3.059, 24.643], [5.507, 8.906, 14.498], [7.728, 4.093, 19.055], [2.154, 6.903, 20.706], [0.423, 7.02, 24.265], [2.161, 6.312, 17.08], [3.934, 7.948, 20.624], [9.174, 0.612, 24.689], [9.161, 9.351, 20.949], [7.427, 5.545, 22.881], [2.172, 4.432, 23.171], [3.927, 3.021, 22.686], [7.619, 6.629, 18.909], [5.468, 8.877, 12.117], [0.441, 4.258, 19.062], [8.085, 3.468, 15.451], [8.35, 7.338, 14.767], [6.335, 1.762, 15.325], [3.694, 8.126, 16.907], [8.204, 9.456, 16.139], [0.401, 7.476, 15.006], [4.379, 2.33, 16.767], [5.506, 10.321, 17.068], [5.359, 0.82, 11.742], [7.665, 7.307, 12.435], [0.638, 9.487, 18.99], [3.729, 3.029, 12.862], [5.797, 5.407, 18.965], [7.874, 10.116, 13.306], [4.267, 4.273, 15.065], [9.456, 5.467, 16.075], [9.069, 0.074, 18.369], [3.921, 6.728, 18.91]]}, "structure_after_r2SCAN": {"cell_angstrom": [10.5, 10.5, 30.0], "elements": "O O O O O Si Si O Si Si Si Si O O O O O O Si O O O Si O Si Si O Si Si O O O O O O Si O O O O Si O O O O Si Si Si O O O Si Si Si O O O O O O O Si O O O Si O O Si Si O O Hf Hf O Hf Hf O Hf O O O O O Hf O O O O Hf O O Hf Hf Hf Hf Hf O Hf O O Hf Hf O O O O O O O O Hf O O Hf O Hf O O O O O Hf O O Hf O O O O O Hf O O O O Hf O Hf O O O Hf O O Ac O Ac Ac O Ce O O Ac O O O O Ac Ce O O O Ac O", "tags": "111000101010110100111100010011000101110011101011010100111101110001110000212121122211121111122121111122212111222222222221211111122122211121121222111111111111111111111", "positions_angstrom": [[7.267, 0.735, 9.79], [1.162, 7.96, 9.727], [7.022, 5.538, 14.456], [3.056, 2.138, 5.424], [9.836, 2.84, 7.717], [6.588, 8.017, 8.674], [5.709, 5.328, 15.331], [6.633, 6.939, 7.47], [2.751, 8.235, 9.471], [5.746, 5.693, 6.982], [8.497, 3.811, 11.818], [9.728, 3.36, 6.162], [9.116, 9.746, 10.716], [0.965, 1.125, 15.607], [7.892, 8.933, 8.519], [1.72, 2.636, 11.91], [4.562, 0.267, 6.591], [6.863, 2.815, 7.657], [7.913, 6.653, 10.996], [1.544, 5.212, 13.757], [9.734, 3.315, 10.909], [6.616, 7.319, 10.14], [1.737, 2.535, 6.258], [1.404, 1.349, 7.334], [3.181, 6.99, 6.837], [0.327, 6.584, 9.942], [0.522, 5.616, 8.666], [4.098, 9.515, 7.458], [9.337, 10.172, 12.27], [2.137, 9.592, 14.32], [2.936, 9.624, 8.61], [5.341, 8.984, 8.347], [10.031, 4.957, 6.288], [10.301, 9.044, 13.014], [1.696, 6.51, 6.436], [0.353, 2.182, 11.264], [3.633, 8.336, 10.777], [2.091, 7.562, 12.808], [3.284, 7.019, 8.472], [5.412, 4.876, 8.343], [1.141, 8.451, 13.733], [0.617, 1.515, 9.804], [7.711, 5.058, 11.106], [1.871, 3.975, 7.026], [1.765, 3.632, 16.094], [6.883, 3.196, 6.062], [2.023, 5.959, 12.387], [0.922, 2.399, 16.684], [3.531, 8.483, 6.335], [1.574, 1.832, 18.084], [0.426, 2.668, 5.302], [2.372, 0.446, 15.171], [5.512, 3.273, 8.457], [0.095, 1.511, 8.289], [7.379, 2.59, 11.812], [9.254, 6.926, 10.141], [0.828, 5.85, 11.287], [3.378, 1.478, 14.476], [6.562, 4.777, 5.933], [9.026, 4.136, 13.276], [10.118, 1.083, 12.27], [8.47, 10.225, 9.296], [9.449, 0.382, 8.192], [4.343, 6.039, 6.257], [8.344, 2.953, 5.454], [6.455, 1.677, 10.84], [5.532, 2.768, 9.994], [3.412, 5.373, 11.908], [0.892, 5.282, 7.128], [4.426, 1.811, 6.215], [4.299, 2.592, 7.638], [5.72, 2.302, 5.367], [7.894, 1.83, 23.828], [0.922, 2.967, 20.08], [2.641, 0.687, 24.247], [0.84, 8.203, 20.096], [4.394, 1.837, 23.828], [6.008, 9.572, 20.592], [6.844, 10.444, 14.966], [2.638, 5.94, 24.255], [0.891, 3.09, 22.249], [9.641, 8.38, 24.197], [6.19, 6.955, 20.364], [9.816, 1.806, 19.911], [4.194, 3.022, 20.138], [6.146, 0.687, 24.251], [4.104, 4.177, 18.466], [0.838, 6.891, 18.483], [4.26, 9.33, 18.593], [8.122, 2.934, 20.089], [6.21, 4.364, 16.601], [0.889, 5.616, 22.441], [4.389, 7.09, 23.825], [2.71, 0.242, 18.925], [9.642, 9.748, 22.718], [1.217, 5.608, 15.64], [7.974, 8.05, 20.131], [6.122, 3.881, 20.44], [9.722, 5.59, 18.723], [9.713, 4.286, 20.576], [9.639, 5.938, 24.258], [0.89, 1.833, 23.828], [6.143, 9.752, 22.722], [7.34, 1.51, 18.912], [6.141, 5.943, 24.254], [2.7, 9.524, 20.612], [3.052, 10.483, 16.609], [2.657, 4.321, 20.583], [7.894, 0.365, 22.43], [6.141, 3.129, 24.202], [9.642, 3.125, 24.21], [2.64, 9.754, 22.719], [2.638, 8.382, 24.191], [0.89, 8.342, 22.238], [7.892, 7.088, 23.827], [0.89, 0.369, 22.432], [9.641, 4.498, 22.736], [7.901, 3.088, 22.249], [6.137, 8.383, 24.197], [9.85, 2.488, 16.952], [4.392, 8.342, 22.239], [7.672, 9.277, 18.585], [2.59, 5.748, 18.711], [9.657, 6.91, 20.313], [2.553, 1.726, 20.381], [6.097, 10.488, 18.755], [5.527, 6.77, 16.097], [7.896, 8.337, 22.241], [4.39, 5.615, 22.442], [4.561, 1.465, 18.833], [4.395, 0.368, 22.435], [6.141, 4.503, 22.733], [2.643, 3.128, 24.202], [5.419, 9.051, 14.461], [8.137, 4.184, 18.55], [2.615, 7.002, 20.308], [0.889, 7.09, 23.824], [2.703, 6.42, 16.663], [4.397, 8.043, 20.198], [9.64, 0.682, 24.248], [9.621, 9.42, 20.537], [7.893, 5.614, 22.441], [2.638, 4.501, 22.731], [4.393, 3.09, 22.246], [7.988, 6.736, 18.409], [5.463, 8.898, 11.975], [0.955, 4.376, 18.613], [8.344, 3.548, 15.409], [8.57, 7.425, 14.693], [6.563, 1.86, 15.193], [4.28, 8.452, 16.41], [8.4, 9.662, 15.816], [0.558, 7.531, 14.937], [4.48, 2.551, 16.431], [5.783, 10.207, 16.757], [5.412, 0.861, 11.745], [7.758, 7.441, 12.381], [1.1, 9.582, 18.609], [3.852, 3.147, 12.528], [6.215, 5.504, 18.6], [7.93, 10.184, 13.102], [4.5, 4.477, 14.713], [9.824, 5.517, 16.365], [9.53, 0.178, 17.988], [4.413, 6.823, 18.525]]}, "run_times": ["melt and quench of 2 cells with the learned potential PET-MAD, 64 runs (165 atoms): 2,107 to 7,137 s each on 4 vCPUs (AMD EPYC, Intel Xeon).", "r²SCAN relaxation, 128 runs (165 atoms): 450 to 18,720 s each on 16 vCPUs (AMD EPYC, Intel Xeon).", "HSE06 single point, 4 runs (165 atoms): 809 to 3,202 s each on 16 vCPUs (AMD EPYC, Intel Xeon)."]}